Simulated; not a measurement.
{"formula": "Ti2Se", "space_group": "C2/m", "property": "plasma frequency and Fermi velocity", "method": {"name": "r²SCAN", "program": "The DFT code and BoltzTraP2 26.3.1", "known_error": "In our tests on 28 metals, its plasma frequencies missed the measured ones by 13% in the median and were mostly too high, most of all in the magnets Fe and FeSn, at 1.7 and 2.6 times the measured."}, "notes": ["BoltzTraP2 interpolated the bands from 2054 irreducible k-points. The sums over the Fermi surface are at 300 K, without spin–orbit coupling, averaged over magnetic domains. The plasma frequency is Drude's, unscreened. All electrons are taken to have one mean free path λ, which isn't calculated. Correlations that make electrons heavier are left out.", "These are the figures of the magnetic order that is given, and can change much with that order.", "The remaining notes are on the crystal's structure and ground state.", "r²SCAN can give a metal moments that are too large, or that the real one lacks, and can choose the wrong order."], "caution": "The crystal's structure or ground state is in some doubt; see the notes after the results.", "values": {"plasma_frequency_eV": 1.2, "rms_fermi_velocity_1e5_m_per_s": 1.34, "resistivity_times_mean_free_path_1e-16_ohm_m2": 49.7, "lowest_plasma_frequency_eV": 0.83, "highest_plasma_frequency_eV": 1.5, "resistivity_times_mean_free_path_along_best_axis_1e-16_ohm_m2": 34.4, "resistivity_times_mean_free_path_along_worst_axis_1e-16_ohm_m2": 87.2}, "structure": {"cell": {"a": 13.922, "b": 3.445, "c": 9.168, "beta": 90.38}, "sites": [["Ti", "4i", 0.0812, 0, 0.4128], ["Ti", "4i", 0.2101, 0, 0.1226], ["Ti", "4i", 0.2632, 0, 0.6159], ["Ti", "4i", 0.404, 0, 0.3471], ["Se", "4i", 0.1519, 0, 0.8558], ["Se", "4i", 0.421, 0, 0.7987]], "relaxed_in": "r²SCAN", "starting_structure": "a calculated one from the Alexandria database"}, "ground_state": {"method": "r²SCAN", "program": "dft", "energy_above_hull_meV_per_atom": 31, "magnetic_order": "antiferromagnetic", "kind_of_order_is_decided_in_this_method": false}, "notes_on_the_results": {"notes": ["The plasma frequency is 1.50 eV along b, 1.16 at 4° from [10−1] and 0.83 at 19° from [101], with a root mean square of 1.20. On their own k-mesh, these sums have 0.56 states per eV and atom at the Fermi level.", "The resistivity times λ is 34.4 × 10⁻¹⁶ Ω m² along b, 50.5 at 3° from [10−1] and 87.2 at 21° from [101], with a harmonic mean of 49.7.", "The remaining notes are on the crystal's structure and ground state.", "The crystal lies 31 meV per atom above another structure of this formula, a measured one (COD 8103791) in space group Pnnm.", "The magnetic order is undecided, since the lowest states are too close to rank with confidence.", "In its magnetic order, a distortion strains the crystal by up to 0.3% and shifts atoms by up to 0.02 Å, which is averaged out in the structure that is given."]}, "run_times": {"this_property": ["r²SCAN single point with band energies, 12 runs (24 atoms, 240 k-points, spin-polarised): from 1.9 min (bands at 99 k-points) to 4.3 min (bands at 411 k-points) on 16 vCPUs (AMD EPYC), summing to 39 min.", "BoltzTraP2, band interpolation and Boltzmann transport, 4 runs (24 atoms): from 3 s (22 bands, 99 irreducible k-points) to 19 s (24 bands, 2,054 irreducible k-points) on 4 vCPUs (Intel Xeon), summing to 32 s.", "Together these used 10 vCPU-hours."]}}